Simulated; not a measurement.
{"formula": "SrCa2ScSe4", "space_group": "P2/m", "property": "electric field gradients and quadrupole couplings", "method": {"name": "r²SCAN+rVV10", "program": "dft", "known_error": "In our tests on 74 crystals, 83 quadrupole couplings of various elements lay typically 10% from the measured ones, and within 25% four times in five, though small ones can be far off."}, "notes": ["The gradients are for atoms at rest. Vzz is the tensor's principal value of largest size. A coupling is the size of eQVzz/h, for the isotope's tabulated quadrupole moment Q (Stone, IAEA, INDC(NDS)-0833, 2021). A site's number counts its element's sites in the structure's order."], "caution": "Some of these results are doubtful; see the notes after them.", "structure": {"cell": {"a": 7.169, "b": 4.124, "c": 7.21, "beta": 109.24}, "sites": [["Sr", "1a", 0, 0, 0], ["Ca", "1e", 0.5, 0.5, 0], ["Ca", "1g", 0.5, 0, 0.5], ["Sc", "1f", 0, 0.5, 0.5], ["Se", "2m", 0.2407, 0, 0.7317], ["Se", "2n", 0.2511, 0.5, 0.2678]], "relaxed_in": "r²SCAN+rVV10", "starting_structure": "a calculated one from the Alexandria database"}, "values": {"sites": {"Sr": {"Vzz_1e21_V_per_m2": -1.16, "asymmetry": 0.3, "isotope": "87Sr", "quadrupole_coupling_size_MHz": 8.54, "highest_NQR_line_MHz": 1.41}, "Ca1": {"Vzz_1e21_V_per_m2": -0.28, "asymmetry": 0.17, "isotope": "43Ca", "quadrupole_coupling_size_MHz": 0.274, "highest_NQR_line_MHz": 0.059}, "Ca2": {"Vzz_1e21_V_per_m2": 0.37, "asymmetry": 0.14, "isotope": "43Ca", "quadrupole_coupling_size_MHz": 0.361, "highest_NQR_line_MHz": 0.077}, "Sc": {"Vzz_1e21_V_per_m2": -0.32, "asymmetry": 0.46, "Vzz_axis": "at 79° to its shortest bond (to Se)", "isotope": "45Sc", "quadrupole_coupling_size_MHz": 1.69, "highest_NQR_line_MHz": 0.355}, "Se1": {"Vzz_1e21_V_per_m2": -7.39, "asymmetry": 0.04}, "Se2": {"Vzz_1e21_V_per_m2": 7.81, "asymmetry": 0.01}}}, "ground_state": {"method": "r²SCAN+rVV10", "program": "dft", "energy_above_hull_meV_per_atom": 83, "magnetic_order": "none"}, "notes_on_the_results": {"notes": ["At Sc, a coarser mesh of k-points changes the gradient by 10%.", "At Sr, Ca1, Ca2, Se1 and Se2, a coarser mesh of k-points may change the gradient by up to a quarter, or by 0.04 × 10²¹ V/m² where it is small."]}, "run_times": {"this_property": ["r²SCAN+rVV10 single point with electric field gradients, 2 runs (8 atoms): 31 s (972 k-points) and 52 s (1,920 k-points) on 16 vCPUs (Intel Xeon)."]}}